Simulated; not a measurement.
{"formula": "Zr8Sn", "space_group": "I4/mmm", "property": "electric field gradients and quadrupole couplings", "method": {"name": "r²SCAN", "program": "dft", "known_error": "In our tests on 74 crystals, 83 quadrupole couplings of various elements lay typically 10% from the measured ones, and within 25% four times in five, though small ones can be far off."}, "notes": ["The gradients are for atoms at rest. Vzz is the tensor's principal value of largest size. A coupling is the size of eQVzz/h, for the isotope's tabulated quadrupole moment Q (Stone, IAEA, INDC(NDS)-0833, 2021). A site's number counts its element's sites in the structure's order.", "Spin–orbit coupling is left out, which can move the gradients at and beside Sn. In our tests it moved some heavy elements' by next to nothing, and Bi's in Bi₂Se₃ by over half."], "caution": "Some of these results are doubtful; see the notes after them.", "structure": {"cell": {"a": 9.738, "c": 4.348}, "sites": [["Zr", "8h", 0.3351, 0.3351, 0], ["Zr", "8i", 0.332, 0, 0], ["Sn", "2a", 0, 0, 0]], "relaxed_in": "r²SCAN", "starting_structure": "a calculated one from the Alexandria database"}, "values": {"sites": {"Zr1": {"Vzz_1e21_V_per_m2": -1.73, "asymmetry": 0.28, "Vzz_axis": "at right angles to c", "isotope": "91Zr", "quadrupole_coupling_size_MHz": 7.35, "highest_NQR_line_MHz": 2.17}, "Zr2": {"Vzz_1e21_V_per_m2": 1.5, "asymmetry": 0.62, "Vzz_axis": "at right angles to c (along its bonds to Sn and Zr)", "isotope": "91Zr", "quadrupole_coupling_size_MHz": 6.4, "highest_NQR_line_MHz": 1.8}, "Sn": {"Vzz_1e21_V_per_m2": -3.91, "asymmetry": 0.0}}}, "ground_state": {"method": "r²SCAN", "program": "dft", "energy_above_hull_meV_per_atom": 33, "magnetic_order": "none"}, "notes_on_the_results": {"notes": ["At Sn, a coarser mesh of k-points may change the gradient by up to a quarter, or by 0.04 × 10²¹ V/m² where it is small."]}, "run_times": {"this_property": ["r²SCAN single point with electric field gradients (9 atoms, 2,187 k-points): 21 s on 16 vCPUs (Intel Xeon).", "r²SCAN single point with electric field gradients (9 atoms, 1,029 k-points): 27 s on 4 vCPUs (AMD EPYC).", "Together these used 7.4 vCPU-minutes."]}}